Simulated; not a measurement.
{"material": "I4/mmm HfH₂(101) on Pnma ZrPtGe(100)", "family": "joints between two conductors", "design": {"substrate": "ZrPtGe", "film": "HfH2", "fit": 1}, "method": "One abrupt interface between two stoichiometric slabs in vacuum, at 0 K, with the film strained to the substrate. Indices are on the axes of each space group's standard setting. Each crystal was relaxed beforehand in r²SCAN+rVV10 in VASP. The learned potential PET-MAD ranked its faces and endings, and with D3 chose the arrangement, and but for magnetic metals and some other magnets set the film's thinning and inner displacements and each slab's far face, which DFT holds as they are. r²SCAN+rVV10 in our DFT code (PAW, 480 eV, dipole correction) relaxed up to 6 Å on each side of the interface, and the same atoms of each slab alone, for up to three pairs of endings. The values are those of the pair with the highest work of separation less the cost of its two cuts, which is the potential's less what the bare slabs gain in DFT.", "check_against_measurements": {"summary": "The works were compared with published values for 30 pairs. The 6 pairs of solid elements, whose values rest on estimated surface energies, were 0.27 J/m² off (root mean square), but the 24 of a metal on a carbide, nitride or boride, mostly measured as liquid drops and then raised by 28% (the median by which the solid metals' calculated surface energies exceed their liquids' measured surface tensions), were 1.3 J/m² too high on average, and their differences hardly beat predicting none (1.15 against 1.26 J/m²). The work functions of 41 faces, nearly all of elements, were 0.31 eV off, and 0.11 eV too low on average. Works between other compounds, and the distance, are unchecked. About a fifth of the library was added after this comparison: most of its magnets, ordered alloys and semimetals, every crystal of over 24 atoms, and those with Pr, Nd or a noble gas.", "properties": {"work of separation": {"bar": "missed, with an error in a change of 1.18 J/m², against a bar of 0.45 and 1.44 for predicting no change", "least_change_taken_as_resolved": "1.45 J/m²"}, "contact potential": {"bar": "missed, with an error in a change of 0.41 eV, against a bar of 0.30 and 0.82 for predicting no change", "least_change_taken_as_resolved": "0.45 eV"}}}, "warnings": ["Nothing tests how far the two crystals would react in time, or whether this interface could be grown. Other faces, endings or oxygen contents can give very different values."], "substrate": {"formula": "ZrPtGe", "space_group": "Pnma", "lattice_lengths_A": [6.677, 3.977, 7.685], "face": "(100)", "cells_in_the_ending": 1, "outer_planes_before_relaxing": "Zr, Zr at 0.4 Å, Pt at 1.1 Å, Ge₂ at 1.9 Å", "on_the_relaxed_bare_face": "each element's outermost atom lies at a depth of 0.0 Å for Zr, 0.9 Å for Pt and 1.5 Å for Ge", "bare_work_function_eV": 3.66}, "film": {"formula": "HfH2", "space_group": "I4/mmm", "lattice_lengths_A": [3.45, 3.45, 4.309], "face": "(101)", "cells_in_the_ending": 1, "outer_planes_before_relaxing": "H, Hf at 0.7 Å, H at 1.3 Å, H at 2.7 Å", "on_the_relaxed_bare_face": "each element's outermost atom lies at a depth of 0.0 Å for H and 0.9 Å for Hf", "note": "The lattice lengths are the unstrained crystal's, and the bare levels the strained film's.", "bare_work_function_eV": 3.85}, "fit": "10 cells of HfH₂(101) on 3 of ZrPtGe(100), with [15-1] along [011], in 91.7 Å² and 192 atoms; the film is strained by +0.8% and −4.5% in the plane and +2.1% along its normal", "values": {"work_of_separation_J_per_m2": 2.52, "shortest_distance_across_A": 2.03, "contact_potential_eV": 0.18}, "standard_errors": {}, "definitions": {"work_of_separation_J_per_m2": "The energy to part the interface into two relaxed slabs, with the film still strained.", "shortest_distance_across_A": "The shortest distance between an atom of the substrate and one of the film.", "contact_potential_eV": "The film's work function less the substrate's, on the bare faces that join."}, "search": ["the learned potential PET-MAD, with D3's dispersion, relaxed 48 placings of 3 pairs of endings, and has a work of separation of 2.68 J/m² for this one", "ZrPtGe ends, before relaxing and in one cell of its face, in Zr, Zr at 0.4 Å, Pt at 1.1 Å, Ge₂ at 1.9 Å", "HfH₂ ends, before relaxing and in one cell of its face, in H, Hf at 0.7 Å, H at 1.3 Å, H at 2.7 Å"], "other_endings": ["in the same DFT with ZrPtGe ending in Pt, Ge₂ at 0.7 Å, Pt at 1.4 Å, Zr at 2.2 Å, which ranks 0.19 J/m² behind: contact potential −1.14 eV and work of separation 2.36 J/m², with a bare work function of 4.99 eV for ZrPtGe and H–Pt nearest across (its joined cell's furthest atom, of Hf, moved 0.77 Å)", "in the same DFT with ZrPtGe ending in Zr, Pt at 0.8 Å, Ge₂ at 1.5 Å, Pt at 2.2 Å, which ranks 0.57 J/m² behind: contact potential +0.75 eV and work of separation 2.06 J/m², with a bare work function of 3.10 eV for ZrPtGe and H–Pt nearest across (its joined cell's furthest atom, of H, moved 0.61 Å)"], "bonding": "shortest distance across 2.03 Å (H–Zr, the film's atom first); contacts within 1.17 times their covalent radii and 0.7 Å of both atoms' shortest: H–Zr 8.7 per nm² at 2.03–2.25 Å, Hf–Pt 5.5 per nm² at 2.88–3.45 Å, Hf–Zr 1.1 per nm² at 2.93 Å", "structure": {"cell_A": [[3.977, 7.685, 0.0], [-7.955, 7.685, 0.0], [0.0, 0.0, 38.4]], "symbols": "Pt Ge Ge Pt Zr Zr Pt Ge Ge Pt Zr Zr Pt Ge Ge Pt Zr Zr Pt Ge Ge Pt Zr Zr Pt Ge Ge Pt Zr Zr Pt Ge Ge Pt Zr Zr Pt Ge Ge Pt Zr Zr Pt Ge Ge Pt Zr Zr Pt Ge Ge Pt Zr Zr Pt Ge Ge Pt Zr Zr Pt Ge Ge Pt Zr Zr Pt Ge Ge Pt Zr Zr H Hf H H Hf H H Hf H H Hf H H Hf H H Hf H H Hf H H Hf H H Hf H H Hf H H Hf H H Hf H H Hf H H Hf H H Hf H H Hf H H Hf H H Hf H H Hf H H Hf H H Hf H H Hf H H Hf H H Hf H H Hf H H Hf H H Hf H H Hf H H Hf H H Hf H H Hf H H Hf H H Hf H H Hf H H Hf H H Hf H H Hf H H Hf H H Hf H H Hf H", "substrate_atoms": 72, "positions_from_the_learned_potential_A": [[-2.98, 11.97, 7.48], [-0.99, 10.42, 7.36], [-6.96, 6.88, 7.66], [-1.0, 8.18, 8.57], [-4.97, 5.32, 9.13], [-2.98, 10.05, 9.47], [-6.96, 7.16, 10.37], [-0.99, 8.61, 11.04], [-2.98, 12.42, 11.09], [-0.99, 11.02, 11.74], [-4.97, 6.28, 12.53], [-2.98, 9.09, 12.89], [-2.98, 12.02, 13.68], [-0.98, 10.62, 14.32], [-6.97, 6.74, 14.43], [-0.99, 8.19, 14.97], [-4.95, 5.21, 15.9], [-2.98, 10.13, 16.15], [-6.97, 7.16, 16.99], [-1.01, 8.56, 17.48], [-2.97, 12.37, 17.79], [-0.98, 10.99, 18.33], [-5.07, 6.25, 19.1], [-3.0, 9.22, 19.3], [0.99, 4.28, 7.48], [-4.97, 10.42, 7.36], [0.99, 6.88, 7.66], [-4.97, 8.18, 8.57], [-4.97, 13.01, 9.13], [0.99, 2.36, 9.47], [1.0, 7.16, 10.37], [-4.97, 8.61, 11.04], [0.99, 4.74, 11.09], [-4.97, 11.02, 11.74], [2.98, 6.28, 12.53], [-6.96, 9.09, 12.89], [0.99, 4.34, 13.68], [-4.98, 10.62, 14.31], [1.0, 6.74, 14.47], [-4.97, 8.18, 14.97], [-4.99, 12.9, 15.89], [0.97, 2.44, 16.18], [1.08, 7.12, 17.09], [-4.94, 8.59, 17.48], [0.85, 4.63, 17.96], [-5.0, 11.07, 18.33], [3.09, 6.26, 19.06], [-6.72, 9.17, 19.36], [-2.98, 4.28, 7.48], [-0.99, 2.73, 7.36], [-2.98, 6.88, 7.66], [2.98, 8.18, 8.57], [-0.99, 5.32, 9.13], [0.99, 10.05, 9.47], [-2.98, 7.16, 10.37], [2.98, 8.61, 11.04], [-2.98, 4.74, 11.09], [-0.99, 3.33, 11.74], [-0.99, 6.28, 12.53], [0.99, 9.09, 12.89], [-2.98, 4.34, 13.68], [-1.0, 2.92, 14.33], [-2.97, 6.74, 14.47], [2.99, 8.18, 15.09], [-0.99, 5.21, 15.95], [1.03, 10.11, 16.22], [-3.0, 7.06, 17.08], [-0.96, 1.05, 17.72], [-2.87, 4.61, 18.02], [-0.99, 3.29, 19.42], [-0.99, 6.33, 19.13], [0.86, 9.11, 19.4], [3.13, 7.86, 31.04], [-3.46, 14.26, 30.21], [1.91, 9.13, 29.48], [-3.26, 14.16, 28.18], [2.1, 9.02, 27.4], [3.47, 7.72, 26.68], [2.24, 8.95, 25.38], [3.6, 7.64, 24.67], [-2.99, 14.07, 23.87], [3.61, 7.59, 22.63], [1.8, 7.08, 21.82], [2.25, 8.91, 21.17], [-0.84, 11.7, 31.04], [0.52, 10.42, 30.21], [-2.06, 12.97, 29.48], [0.71, 10.32, 28.18], [-1.88, 12.86, 27.4], [-0.5, 11.56, 26.68], [-1.78, 12.82, 25.36], [-0.4, 11.55, 24.66], [0.98, 10.23, 24.04], [-0.24, 11.64, 22.62], [-1.93, 11.03, 21.67], [-5.39, 5.25, 20.95], [-1.64, 3.25, 31.04], [-0.27, 1.97, 30.21], [-2.86, 4.51, 29.48], [-0.08, 1.87, 28.18], [-2.68, 4.41, 27.4], [-1.3, 3.11, 26.68], [-2.55, 4.37, 25.38], [-1.15, 3.08, 24.71], [0.21, 1.76, 24.01], [-1.06, 3.11, 22.72], [1.14, 10.33, 22.05], [-2.31, 4.38, 21.29], [-6.41, 10.17, 31.04], [-5.05, 8.88, 30.21], [0.32, 3.75, 29.48], [-4.85, 8.78, 28.18], [0.51, 3.64, 27.4], [-6.07, 10.03, 26.68], [0.67, 3.58, 25.37], [-5.91, 9.98, 24.65], [-4.54, 8.7, 23.92], [-5.88, 9.92, 22.61], [0.15, 1.75, 21.99], [0.91, 3.35, 21.14], [-5.62, 7.09, 31.04], [-4.25, 5.81, 30.21], [-6.84, 8.36, 29.48], [-4.06, 5.71, 28.18], [-6.65, 8.25, 27.4], [-5.28, 6.95, 26.68], [-6.53, 8.2, 25.38], [-5.16, 6.92, 24.64], [-3.78, 5.65, 23.9], [-5.09, 6.87, 22.62], [-2.92, 14.08, 21.76], [-6.41, 8.26, 21.16], [-2.43, 6.32, 31.04], [-1.07, 5.04, 30.21], [-3.65, 7.59, 29.48], [-0.88, 4.94, 28.18], [-3.47, 7.48, 27.4], [-2.09, 6.18, 26.68], [-3.34, 7.44, 25.36], [-1.96, 6.14, 24.64], [-0.59, 4.85, 23.91], [-1.78, 6.15, 22.62], [-3.58, 5.74, 21.82], [-3.07, 7.53, 20.86], [0.75, 5.56, 31.04], [2.11, 4.27, 30.21], [-0.47, 6.82, 29.48], [-5.65, 11.86, 28.18], [-0.29, 6.71, 27.4], [1.09, 5.42, 26.68], [-0.14, 6.62, 25.36], [1.25, 5.33, 24.61], [-5.34, 11.73, 23.8], [1.39, 5.23, 22.54], [-0.45, 4.77, 21.8], [0.01, 6.56, 20.99], [-3.23, 9.4, 31.04], [-1.87, 8.11, 30.21], [-4.45, 10.66, 29.48], [-1.67, 8.01, 28.18], [-4.27, 10.56, 27.4], [-2.89, 9.26, 26.68], [-4.11, 10.5, 25.36], [-2.73, 9.23, 24.62], [-1.36, 7.92, 23.91], [-2.61, 9.26, 22.6], [-4.48, 8.63, 21.88], [-3.71, 10.3, 20.98], [-0.05, 8.63, 31.04], [1.32, 7.35, 30.21], [-1.27, 9.89, 29.48], [1.51, 7.25, 28.18], [-1.09, 9.79, 27.4], [0.29, 8.49, 26.68], [-0.93, 9.74, 25.37], [0.43, 8.41, 24.68], [1.8, 7.13, 23.91], [0.54, 8.44, 22.68], [-1.25, 7.96, 21.82], [-0.47, 9.71, 21.06], [-4.03, 12.47, 31.04], [-2.66, 11.19, 30.21], [2.71, 6.05, 29.48], [-2.47, 11.09, 28.18], [2.89, 5.95, 27.4], [-3.69, 12.33, 26.68], [-4.92, 13.54, 25.36], [-3.56, 12.27, 24.58], [-2.16, 11.01, 23.82], [-3.42, 12.23, 22.46], [-5.21, 11.57, 21.61], [-4.76, 13.48, 21.06]], "relaxed_positions_A": [[-2.98, 11.97, 7.48], [-0.99, 10.42, 7.36], [-6.96, 6.88, 7.66], [-1.0, 8.18, 8.57], [-4.97, 5.32, 9.13], [-2.98, 10.05, 9.47], [-6.96, 7.16, 10.37], [-0.99, 8.61, 11.04], [-2.98, 12.42, 11.09], [-0.99, 11.02, 11.74], [-4.97, 6.28, 12.53], [-2.98, 9.09, 12.89], [-2.98, 12.02, 13.68], [-0.98, 10.59, 14.33], [-6.96, 6.73, 14.41], [-0.98, 8.16, 15.02], [-4.97, 5.22, 15.88], [-2.97, 10.1, 16.17], [-6.99, 7.11, 16.96], [-1.01, 8.58, 17.54], [-3.0, 12.34, 17.84], [-0.95, 11.05, 18.36], [-5.03, 6.19, 19.12], [-2.98, 9.17, 19.37], [0.99, 4.28, 7.48], [-4.97, 10.42, 7.36], [0.99, 6.88, 7.66], [-4.97, 8.18, 8.57], [-4.97, 13.01, 9.13], [0.99, 2.36, 9.47], [1.0, 7.16, 10.37], [-4.97, 8.61, 11.04], [0.99, 4.74, 11.09], [-4.97, 11.02, 11.74], [2.98, 6.28, 12.53], [-6.96, 9.09, 12.89], [0.99, 4.34, 13.68], [-4.98, 10.59, 14.33], [1.0, 6.74, 14.43], [-4.95, 8.15, 15.01], [-4.99, 12.91, 15.88], [0.98, 2.38, 16.19], [1.09, 7.12, 17.07], [-4.95, 8.53, 17.54], [0.84, 4.62, 17.96], [-5.04, 11.03, 18.28], [3.06, 6.29, 19.13], [-6.72, 9.08, 19.42], [-2.98, 4.28, 7.48], [-0.99, 2.73, 7.36], [-2.98, 6.88, 7.66], [2.98, 8.18, 8.57], [-0.99, 5.32, 9.13], [0.99, 10.05, 9.47], [-2.98, 7.16, 10.37], [2.98, 8.61, 11.04], [-2.98, 4.74, 11.09], [-0.99, 3.33, 11.74], [-0.99, 6.28, 12.53], [0.99, 9.09, 12.89], [-2.98, 4.34, 13.68], [-0.99, 2.91, 14.34], [-2.97, 6.73, 14.43], [2.98, 8.14, 15.07], [-0.95, 5.22, 15.93], [1.03, 10.07, 16.22], [-3.0, 7.06, 17.05], [-0.94, 1.09, 17.76], [-2.82, 4.63, 17.94], [-1.01, 3.34, 19.49], [-0.96, 6.38, 19.2], [0.86, 9.1, 19.44], [3.08, 7.93, 31.11], [-3.51, 14.33, 30.28], [1.86, 9.19, 29.54], [-3.32, 14.23, 28.24], [2.04, 9.09, 27.46], [3.42, 7.79, 26.75], [2.21, 9.04, 25.43], [3.59, 7.72, 24.7], [-3.01, 14.16, 23.89], [3.59, 7.71, 22.65], [1.76, 7.17, 21.86], [2.2, 8.99, 21.24], [-0.9, 11.77, 31.11], [0.46, 10.49, 30.28], [-2.12, 13.04, 29.54], [0.66, 10.39, 28.24], [-1.94, 12.93, 27.46], [-0.56, 11.63, 26.75], [-1.81, 12.9, 25.39], [-0.42, 11.63, 24.66], [0.96, 10.33, 24.04], [-0.29, 11.76, 22.6], [-1.97, 11.14, 21.65], [-5.41, 5.36, 21.03], [-1.7, 3.32, 31.11], [-0.33, 2.03, 30.28], [-2.92, 4.58, 29.54], [-0.14, 1.93, 28.24], [-2.73, 4.48, 27.46], [-1.36, 3.18, 26.75], [-2.59, 4.45, 25.42], [-1.18, 3.16, 24.73], [0.17, 1.85, 24.03], [-1.11, 3.23, 22.74], [1.1, 10.45, 22.03], [-2.38, 4.54, 21.34], [-6.47, 10.23, 31.11], [-5.1, 8.95, 30.28], [0.27, 3.81, 29.54], [-4.91, 8.85, 28.24], [0.45, 3.71, 27.46], [-6.13, 10.1, 26.75], [0.62, 3.67, 25.43], [-5.95, 10.08, 24.68], [-4.59, 8.8, 23.96], [-5.96, 10.05, 22.67], [0.11, 1.89, 22.01], [0.83, 3.55, 21.23], [-5.67, 7.16, 31.11], [-4.31, 5.88, 30.28], [-6.89, 8.43, 29.54], [-4.12, 5.78, 28.24], [-6.71, 8.32, 27.46], [-5.33, 7.02, 26.75], [-6.56, 8.29, 25.42], [-5.19, 7.01, 24.68], [-3.81, 5.75, 23.95], [-5.14, 7.02, 22.65], [-2.96, 14.2, 21.78], [-6.43, 8.37, 21.3], [-2.49, 6.39, 31.11], [-1.13, 5.11, 30.28], [-3.71, 7.66, 29.54], [-0.93, 5.01, 28.24], [-3.53, 7.55, 27.46], [-2.15, 6.25, 26.75], [-3.38, 7.53, 25.41], [-2.0, 6.24, 24.68], [-0.61, 4.95, 23.96], [-1.83, 6.29, 22.66], [-3.62, 5.9, 21.89], [-3.1, 7.7, 21.0], [0.69, 5.62, 31.11], [2.06, 4.34, 30.28], [-0.53, 6.89, 29.54], [-5.71, 11.92, 28.24], [-0.35, 6.78, 27.46], [1.03, 5.48, 26.75], [-0.18, 6.72, 25.41], [1.22, 5.43, 24.65], [-5.37, 11.83, 23.84], [1.33, 5.34, 22.59], [-0.5, 4.9, 21.86], [-0.04, 6.68, 21.08], [-3.29, 9.47, 31.11], [-1.92, 8.18, 30.28], [-4.51, 10.73, 29.54], [-1.73, 8.08, 28.24], [-4.32, 10.62, 27.46], [-2.95, 9.33, 26.75], [-4.16, 10.59, 25.4], [-2.76, 9.32, 24.65], [-1.38, 8.03, 23.95], [-2.67, 9.39, 22.63], [-4.53, 8.8, 21.92], [-3.76, 10.45, 20.97], [-0.11, 8.7, 31.11], [1.26, 7.41, 30.28], [-1.32, 9.96, 29.54], [1.45, 7.31, 28.24], [-1.14, 9.86, 27.46], [0.24, 8.56, 26.75], [-0.97, 9.83, 25.4], [0.42, 8.5, 24.7], [1.78, 7.22, 23.95], [0.51, 8.55, 22.7], [-1.28, 8.09, 21.86], [-0.52, 9.82, 21.05], [-4.08, 12.54, 31.11], [-2.72, 11.26, 30.28], [2.65, 6.12, 29.54], [-2.52, 11.16, 28.24], [2.84, 6.01, 27.46], [-3.74, 12.4, 26.75], [-4.95, 13.62, 25.4], [-3.58, 12.35, 24.6], [-2.18, 11.11, 23.84], [-3.45, 12.32, 22.47], [-5.27, 11.68, 21.66], [-4.78, 13.58, 21.11]], "largest_force_eV_per_A": 0.052}, "run_times": ["structure search with the learned potential PET-MAD and D3 (192 atoms): 336 s on 16 vCPUs (Intel Xeon).", "r²SCAN+rVV10 relaxation of a slab in our DFT code, 7 runs (72 to 192 atoms): 120 to 957 s each on 16 vCPUs (AMD EPYC).", "r²SCAN+rVV10 single point of a slab in our DFT code, 7 runs (72 to 192 atoms): 93 to 1,696 s each on 16 vCPUs (AMD EPYC, Intel Xeon)."]}